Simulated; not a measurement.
{"formula": "Na4MgU3N8", "space_group": "R-3m", "property": "band gap", "method": {"name": "HSE06, without phonons or spin–orbit coupling, but for the values that name the coupling", "program": "dft", "known_error": "In our three tests on gaps that end in an empty f level, HSE06 without spin–orbit coupling lay 0 to 1.1 eV above the measured optical gap."}, "notes": ["Whether the gap is direct is left open, since the calculated cell is nearly 4 copies of a smaller one, whose bands it folds together.", "The change that spin–orbit coupling makes to the gap is from HSE06 made self-consistent with it.", "The remaining notes are on the crystal's structure and ground state.", "In our tests against measurement, r²SCAN bound U₂N₃ too strongly, by 0.12 to 0.15 eV per atom, though it had UN's formation energy right."], "structure": {"cell": {"a": 6.846, "c": 16.706}, "sites": [["Na", "3a", 0, 0, 0], ["Na", "9e", 0.5, 0, 0], ["Mg", "3b", 0, 0, 0.5], ["U", "9d", 0.5, 0, 0.5], ["N", "6c", 0, 0, 0.2303], ["N", "18h", 0.1546, 0.8454, 0.1054]], "relaxed_in": "r²SCAN", "starting_structure": "a calculated one from the Alexandria database"}, "values": {"band_gap_eV": 2.68, "gap_type": null, "least_direct_gap_eV": null, "band_gap_with_spin_orbit_eV": 2.21}, "ground_state": {"method": "r²SCAN", "program": "dft", "energy_above_hull_meV_per_atom": 0, "band_gap_eV": 1.47, "band_gap_with_spin_orbit_eV": 1.0, "magnetic_order": "none"}, "run_times": {"this_property": ["HSE06 single point with band energies, 2 runs (16 atoms): 30 s (16 k-points, bands at 2 k-points) and 64 s (4×4×4 k-mesh, bands at 1 k-point) on 16 vCPUs (Intel Xeon).", "HSE06+SOC single point with band energies (16 atoms, 16 k-points, bands at 2 k-points): 2.4 min on 16 vCPUs (Intel Xeon).", "Together these used 63 vCPU-minutes."]}}